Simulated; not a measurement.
{"material": "amorphous Si₃N₄", "defect": "interstitial Br", "method": "These results are calculated by density functional theory, in the hybrid HSE06 unless a key names another functional. The film is modelled by 6 periodic cells, with no surface, which were chosen from 32 for a low energy, a wide gap and few dangling bonds. First learned NEP potentials quenched them from the melt at about 20 K/ps and a chosen density, with springs against gas molecules, and the learned PET-MAD-S 1.6 annealed those. r²SCAN then aged each by keeping whichever of over 100 local disturbances lowered it, and r²SCAN+rVV10 relaxed it to zero stress. Plain r²SCAN then relaxed its atoms once more. Each site is a random hollow of a cell. The film only relaxes about the defect, and isn't melted or annealed with it, so an impurity that was there during growth may be bonded otherwise. The search can move the defect by a bond or more, and to another place at each charge. Our plane-wave PAW DFT code relaxed each charge at fixed volume and spin, first in r²SCAN (500 eV) from distorted starts and from the neighbouring charges' structures, and then in HSE06 (450 eV) from the best of those, at Γ. Spin–orbit coupling and zero-point motion are left out. Charged cells have Kumagai and Oba's correction, and vertical levels that of Gake et al., both in our own code, with the film's dielectric constants from perturbation theory in r²SCAN, at Γ in one to three of its cells.", "known_error": "In our tests, mostly on vacancies, H and main-group guests in oxides and nitrides, a site's thermodynamic level in HSE06 moved by 0.05 eV in VASP at the same structures (root mean square), by 0.2 in a cell four times as large, and by 0.2 with 60% more starts, which moved a mean of six sites by 0.1. Most hardly moved, and a few by 1 eV or more. Those starts moved HSE06's vertical levels by 0.4 eV, and formation energies in both HSE06 and r²SCAN by 0.2, apart from two sites in Si₃N₄. Where we compared them, HSE06's gaps of such cells lay from about 1.5 eV under measured ones (SiO₂ and AlN) to about 1 over (Nb₂O₅), so whether a level near an edge is in a real film's gap isn't settled.", "check_against_measurements": "We found no measured level of an identified defect in an amorphous nitride. In HSE06, eleven vertical levels in amorphous oxides were 0.9 eV from measured absorption, photoemission and detrapping energies (root mean square), which misses our bar of 0.6, though an absorption also has the attraction that these leave out. The error in a change was 1.2 eV, against 2.1 for predicting none. HSE06's thermodynamic levels in two silicate glasses failed against redox potentials in melts: under 80% of pairs were in order, and changes were worse than predicting none. A melt compensates each charge and these cells don't, and the errors follow the defect's charge, by about 1 eV for each unit.", "definitions": "A level is the Fermi level at which two relaxed charges are equal in energy, whatever barrier lies between them. A vertical level keeps the atoms of its first charge, and has no attraction between electron and hole. Each method's edges are its own highest filled and lowest empty levels of the same cell with nothing added. They can be tail states, and they and the film's own traps can lie on the miscoordinated atoms that a fast quench leaves. U is the level at which a charge gains an electron less that at which it loses one. It is given only at sites where every carrier is on or beside the defect, so its mean needn't be the difference of the mean levels. A carrier counts as spread if under about half of it lies in a sphere of 15 atoms' volume. So small a cell can't hold a shallow, hydrogen-like state. A state with no unpaired electron is spin-restricted. Each method has its own state of each charge, which is the lowest that it found, except that one with a spread carrier has to be 0.7 eV lower to count, and one with a carrier trapped elsewhere 0.5 eV. Charges that weren't tried can be lower, as the film itself can trap further carriers. A bond is any contact within 0.45 Å of the covalent radii's sum that no third atom bridges at over 80°. Formation energies have the Fermi level at the method's own valence edge, and exchange atoms with solid Br₂. They leave out what the glass itself gained, where undoing the defect shows a gain. An atom's spin or share is that in its Voronoi cell.", "charges_tried": ["+1", "0", "−1"], "site": "1 of 6", "place_angstrom": [7.25, 0.63, 7.32], "the_host_cells_atoms_by_number_of_bonds_in_r2scan": {"N": {"2": 2, "3": 59, "4": 3}, "Si": {"4": 47, "5": 1}}, "structure_before_relaxing_made_from_the_r2scan_host": {"lattice_angstrom": [[10.575, -0.064, 0.261], [-0.064, 10.598, 0.263], [0.263, 0.264, 11.013]], "positions_angstrom": {"N1": [5.86, 10.84, 11.1], "N2": [1.04, 10.21, 10.11], "N3": [1.37, 6.85, 0.72], "N4": [6.43, 2.37, 1.78], "N5": [6.8, 9.66, 8.43], "N6": [8.39, 6.2, 10.45], "N7": [9.11, 1.7, 3.11], "N8": [3.41, 5.21, 10.64], "N9": [2.42, 2.71, 6.55], "N10": [6.67, 8.37, 11.04], "N11": [2.14, 8.82, 8.37], "N12": [4.31, 4.57, 7.54], "N13": [10.57, 7.93, 3.21], "N14": [2.46, 6.14, 8.75], "N15": [5.8, 4.85, 0.33], "N16": [7.61, 4.13, 3.67], "N17": [10.26, 10.36, 1.89], "N18": [6.0, 1.8, 7.98], "N19": [4.03, 0.7, 6.29], "N20": [7.78, 2.88, 6.27], "N21": [1.61, 2.52, 3.01], "N22": [7.38, 2.46, 10.07], "N23": [0.66, 5.0, 5.82], "N24": [8.38, 9.47, 3.97], "N25": [6.26, 0.21, 5.34], "N26": [8.85, 6.24, 7.53], "N27": [10.48, 2.3, 5.57], "N28": [8.78, 1.52, 8.12], "N29": [8.35, 6.68, 4.36], "N30": [3.2, 0.76, 8.81], "N31": [2.04, 1.33, 0.42], "N32": [7.31, 10.53, 1.84], "N33": [10.16, 8.44, 5.83], "N34": [1.06, 0.19, 6.83], "N35": [1.49, 5.61, 3.24], "N36": [4.04, 6.52, 1.69], "N37": [0.43, 5.0, 10.42], "N38": [5.37, 7.15, 4.33], "N39": [10.44, 2.09, 10.45], "N40": [3.53, 3.65, 1.97], "N41": [6.86, 6.54, 2.11], "N42": [10.54, 3.8, 8.13], "N43": [7.3, 8.27, 6.18], "N44": [0.49, 6.99, 7.58], "N45": [6.46, 5.39, 5.93], "N46": [9.54, 5.72, 2.01], "N47": [3.12, 4.54, 4.73], "N48": [3.68, 8.89, 10.78], "N49": [2.29, 3.32, 9.22], "N50": [8.63, 10.54, 10.34], "N51": [7.07, 4.43, 8.45], "N52": [9.64, 9.11, 8.41], "N53": [4.94, 8.86, 2.1], "N54": [4.69, 2.59, 10.42], "N55": [8.99, 0.14, 5.95], "N56": [4.15, 0.78, 2.23], "N57": [5.3, 2.98, 5.49], "N58": [2.66, 7.0, 5.89], "N59": [3.76, 9.32, 4.57], "N60": [6.28, 6.78, 8.38], "N61": [2.3, 9.06, 2.24], "N62": [4.75, 8.52, 6.75], "N63": [8.3, 3.71, 0.99], "N64": [0.56, 10.64, 4.13], "Si65": [5.8, 1.62, 9.67], "Si66": [0.72, 9.53, 2.73], "Si67": [7.63, 9.87, 5.49], "Si68": [2.42, 4.09, 3.21], "Si69": [3.72, 9.75, 2.94], "Si70": [4.95, 8.96, 0.35], "Si71": [2.12, 7.3, 7.59], "Si72": [2.7, 9.78, 9.67], "Si73": [0.77, 0.85, 11.01], "Si74": [4.17, 4.9, 0.93], "Si75": [7.39, 2.81, 8.03], "Si76": [10.58, 10.13, 5.98], "Si77": [6.89, 6.89, 5.23], "Si78": [8.92, 1.62, 9.87], "Si79": [9.34, 8.07, 4.35], "Si80": [0.84, 3.38, 6.35], "Si81": [9.26, 5.02, 0.46], "Si82": [5.87, 5.29, 7.54], "Si83": [10.4, 5.42, 7.49], "Si84": [5.35, 7.23, 2.63], "Si85": [7.79, 5.95, 8.82], "Si86": [7.97, 2.89, 2.5], "Si87": [0.63, 3.56, 9.45], "Si88": [6.81, 3.87, 5.22], "Si89": [6.26, 8.34, 7.6], "Si90": [1.91, 5.74, 4.95], "Si91": [9.7, 7.76, 7.34], "Si92": [5.56, 1.5, 6.33], "Si93": [8.32, 10.19, 8.65], "Si94": [6.71, 3.36, 0.37], "Si95": [8.81, 0.06, 2.5], "Si96": [3.34, 4.7, 8.97], "Si97": [7.46, 9.94, 11.36], "Si98": [8.1, 5.7, 3.0], "Si99": [3.16, 2.06, 9.98], "Si100": [0.45, 6.52, 2.19], "Si101": [6.74, 6.39, 0.4], "Si102": [1.89, 6.0, 10.43], "Si103": [9.05, 1.78, 6.37], "Si104": [2.88, 2.01, 1.82], "Si105": [3.81, 3.69, 6.05], "Si106": [0.2, 1.76, 3.68], "Si107": [4.66, 10.0, 5.84], "Si108": [2.61, 1.06, 7.12], "Si109": [0.65, 9.73, 8.48], "Si110": [2.79, 7.73, 1.17], "Si111": [4.08, 7.78, 5.33], "Si112": [5.81, 0.81, 1.54], "Br113": [7.25, 0.63, 7.32]}}, "gap_in_hse06_ev": 4.44, "gap_in_r2scan_ev": 3.48, "levels": [{"charges": "+1/0", "above_valence_edge_in_hse06_ev": 1.64, "below_conduction_edge_in_hse06_ev": 2.8, "above_valence_edge_in_r2scan_ev": 0.88}, {"charges": "0/−1", "above_valence_edge_in_hse06_ev": 1.49, "below_conduction_edge_in_hse06_ev": 2.94, "above_valence_edge_in_r2scan_ev": 0.97}, {"charges": "+1/−1", "above_valence_edge_in_hse06_ev": 1.57, "below_conduction_edge_in_hse06_ev": 2.87, "above_valence_edge_in_r2scan_ev": 0.93}], "vertical_levels": [{"from_charge": "+1", "to_charge": "0", "above_valence_edge_in_hse06_ev": 3.71, "below_conduction_edge_in_hse06_ev": 0.73}, {"from_charge": "0", "to_charge": "+1", "above_valence_edge_in_hse06_ev": -0.05, "below_conduction_edge_in_hse06_ev": 4.49, "notes_on_hse06": ["Here it lies within the valence band."]}, {"from_charge": "0", "to_charge": "−1", "above_valence_edge_in_hse06_ev": 2.73, "below_conduction_edge_in_hse06_ev": 1.71}, {"from_charge": "−1", "to_charge": "0", "above_valence_edge_in_hse06_ev": 0.26, "below_conduction_edge_in_hse06_ev": 4.18}], "u_by_charge_in_hse06_ev": {"0": -0.15}, "states_in_hse06": [{"charge": "+1", "unpaired_electrons": 0, "carriers": "on or beside the defect", "lowest_of_the_charges_tried_at_fermi_levels": "below 1.57 eV", "formation_energy_in_r2scan_ev": 3.4, "correction_included_in_hse06_ev": 0.44, "bonds_of_the_added_Br": "N at 1.85, Si at 2.62, Si at 2.66 Å", "new_bonds_between_anions": ["N5–Br113 at 1.85 Å"], "other_minima": [{"uncorrected_energy_over_this_in_hse06_ev": 1.23, "unpaired_electrons": 2, "carriers": "some trapped elsewhere in the film"}], "unpaired_electrons_tried_in_either_method": [0, 2], "starts": {"HSE06": 2, "r²SCAN": 16}, "largest_force_ev_per_angstrom": 0.023, "relaxed_positions_of_atoms_that_moved_over_0.15_angstrom": {"N1": [5.87, 10.95, 11.24], "N5": [6.91, 9.5, 8.27], "N50": [8.51, 10.59, 10.25], "N55": [8.95, 0.1, 6.09], "Si89": [6.3, 8.16, 7.43], "Si93": [8.42, 10.3, 8.52], "Br113": [5.28, -0.59, 8.56]}}, {"charge": "0", "unpaired_electrons": 1, "carriers": "on or beside the defect", "formation_energy_in_r2scan_ev": 4.28, "bonds_of_the_added_Br": "N at 2.24, Si at 2.45, Si at 2.46, Si at 2.48 Å", "atoms_with_most_spin": [{"atom": "N5", "spin": 0.51, "from_the_added_atom_angstrom": 2.2, "bonds": "Si at 1.64, Si at 1.67, Br at 2.24 Å"}, {"atom": "Br113", "spin": 0.25}], "unpaired_electrons_tried_in_either_method": [1], "starts": {"HSE06": 1, "r²SCAN": 22}, "largest_force_ev_per_angstrom": 0.022, "relaxed_positions_of_atoms_that_moved_over_0.15_angstrom": {"N5": [7.1, 9.52, 8.14], "N30": [2.97, 0.85, 8.81], "N48": [3.55, 8.94, 10.96], "N62": [4.8, 8.44, 6.62], "Si89": [6.3, 8.22, 7.46], "Si93": [8.48, 10.27, 8.6], "Br113": [5.08, -0.86, 8.67]}}, {"charge": "−1", "unpaired_electrons": 0, "lowest_of_the_charges_tried_at_fermi_levels": "above 1.57 eV", "formation_energy_in_r2scan_ev": 5.25, "correction_included_in_hse06_ev": -0.05, "bonds_of_the_added_Br": "Si at 2.36, Si at 2.41, Si at 2.45 Å", "unpaired_electrons_tried_in_either_method": [0], "starts": {"HSE06": 2, "r²SCAN": 12}, "largest_force_ev_per_angstrom": 0.009, "relaxed_positions_of_atoms_that_moved_over_0.15_angstrom": {"N5": [7.28, 9.63, 7.7], "N30": [2.98, 0.87, 8.8], "N38": [5.29, 7.03, 4.24], "N43": [7.24, 8.12, 5.97], "N48": [3.53, 8.91, 10.98], "N50": [8.51, 10.56, 10.26], "N62": [4.79, 8.45, 6.61], "Si67": [7.62, 9.83, 5.77], "Si77": [6.82, 6.79, 5.08], "Si89": [6.32, 8.26, 7.44], "Si93": [8.51, 10.28, 8.53], "Br113": [5.06, -0.92, 8.68]}}]}